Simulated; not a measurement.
{"formula": "FeO", "space_group": "P2_1/m", "property": "sound speeds, the Debye temperature, and rough estimates of the thermal conductivity", "method": {"name": "Christoffel's equation for sound, starting from the crystal as relaxed in RPBE", "program": "dft", "in_general": "The elastic constants, from strained cells in the ground state's own method, give the speeds and the Debye temperature. Cahill's model gives the conductivity of a glass, and Slack's formula a rough one for the crystal, with no scattering calculated and the anharmonicity guessed from Poisson's ratio. In our test on 51 measured crystals, with r²SCAN's elastic constants, Slack's was typically off by a factor of 2.6, either way. The ground state's own program gives the stresses. Our own scripts fit the elastic constants to them, and apply the published formulas.", "caveats": ["The ground state's runs didn't search the filling of the open d or f shell, so a state of lower energy, perhaps with a gap, may have been missed.", "Real wüstite lacks some of its Fe. This is ideal FeO, starting from the slightly rhombohedral cell that was measured at 10 K."]}, "values": {"longitudinal_sound_speed_of_a_polycrystal_in_km/s": null, "shear_sound_speed_of_a_polycrystal_in_km/s": null, "Debye_mean_of_the_sound_speeds_in_km/s": null, "highest_sound_speed_in_any_direction_in_km/s": null, "lowest_sound_speed_in_any_direction_in_km/s": null, "acoustic_impedance_of_a_polycrystal_in_MRayl": null, "Debye_temperature_from_the_elastic_constants_in_K": null, "least_lattice_thermal_conductivity_at_300_K_by_Cahill's_model_in_W/(m_K)": null, "lattice_thermal_conductivity_at_300_K_by_Slack's_formula_in_W/(m_K)": null}, "structure": {"cell": {"a": 3.06, "b": 2.99, "c": 4.453, "beta": 95.54}, "sites": [["Fe", "2e", 0.2032, 0.25, 0.2136], ["O", "2e", 0.281, 0.25, 0.7275]], "relaxed_in": "RPBE", "starting_structure": "a measured one from the Crystallography Open Database"}, "notes_on_the_results": {"notes": ["Sound, from the elastic constants by the DFT code's RPBE: not settled. A strained cell lies 2.9 meV per atom lower than it would if its stress were linear in the strain, so the stresses give no reliable elastic constants. That can happen where a strain lets an open shell's orbitals or spins settle into another state, or where the crystal is near an instability."]}, "run_times": {"this_calculation": ["RPBE relaxation in a fixed cell for the elastic constants, 9 runs (8 atoms, 3,696 k-points, spin-polarised): from 42 s (2 steps) to 12 min (8 steps) on 16 vCPUs, summing to 38 min.", "RPBE single point for the elastic constants (8 atoms, 3,696 k-points, spin-polarised): 73 s on 16 vCPUs (Intel Xeon).", "Together these used 10 vCPU-hours."]}}